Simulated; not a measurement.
{"formula": "Y3Co3Al", "space_group": "Cmcm", "property": "magnetocrystalline anisotropy and orbital moments", "method": {"name": "r²SCAN with spin–orbit coupling, in the projected form, by second variation, summed by tetrahedra, without the spins' canting", "program": "dft", "known_error": "On 20 ferromagnetic metals in our tests, given their measured structures and orders, it had the measured easy direction for 16 and the anisotropy constant within a factor of two for 10, but another order can reverse its sign. r²SCAN has no unique form for spins that can tilt. On 60 random magnets with small cells, in the DFT code but with smearing, older PAW data and coarser k-meshes, the spin–orbit part in its multicollinear form, which we trust less, differed from the projected form's by a median of 21%, and had the other sign for 6."}, "notes": ["These values belong to the calculated collinear order, which may well not be the real one, and another order would have others.", "The anisotropy field is 2K/M, the magnetic hardness is √(K/μ₀M²), and the bound on the energy product is for a coercivity as large as that field.", "The anisotropy is for 0 K, and includes the dipolar energy. We haven't tested the orbital moments against measurements.", "An element's sites are numbered as they come in the structure.", "The remaining notes are on the crystal's structure and ground state.", "r²SCAN puts the magnetic metals Cr, Fe and Co too low in energy beside many of their compounds, so one that has been made can seem unstable, most of all where that element is among its competing phases.", "r²SCAN can give a metal moments that are too large, or that the real one lacks, and can choose the wrong order."], "structure": {"cell": {"a": 4.238, "b": 10.191, "c": 12.651}, "sites": [["Y", "4c", 0, -0.012, 0.25], ["Y", "8f", 0, 0.2765, 0.1062], ["Co", "4c", 0, 0.6689, 0.25], ["Co", "8f", 0, 0.4325, 0.5864], ["Al", "4a", 0, 0, 0]], "relaxed_in": "r²SCAN", "starting_structure": "a calculated one from the Alexandria database"}, "values": {"anisotropy_constant_MJ_per_m3": 0.2, "anisotropy_energy_meV_per_magnetic_atom": 0.057, "easy_axis": "b", "hard_axis": "c", "direction_is_clear_of_the_k_point_error": true, "anisotropy_field_T": 2.2, "magnetic_hardness_parameter": 2.18, "bound_on_the_energy_product_kJ_per_m3": 10, "spin_magnetisation_T": 0.23, "orbital_moments_μB": {"spins along b": {"Y1": -0.008, "Y2": -0.005, "Co1": 0.068, "Co2": 0.062, "Al": -0.003}, "spins along a": {"Y1": -0.004, "Y2": -0.004, "Co1": 0.06, "Co2": 0.071, "Al": 0.0}}}, "ground_state": {"method": "r²SCAN", "program": "dft", "energy_above_hull_meV_per_atom": 7, "magnetic_order": "ferromagnetic"}, "notes_on_the_results": {"notes": ["Spin–orbit coupling is added to the collinear state by second variation. In r²SCAN the spin moments within atomic spheres are Y1 −0.13, Y2 −0.12, Co1 1.39, Co2 1.34 μB.", "The easiest direction is b. Spins along a cost 0.057 meV per magnetic atom more, and along c, the hardest, 0.066. The barrier between the first two is K = 0.199 MJ/m³, to within about 0.009 from the k-points and how they are summed.", "In meV per magnetic atom, the energy along a less that along b is made of +0.048 from spin–orbit coupling in second variation with smearing, +0.005 from removing the smearing and +0.004 from the dipolar fields between the atoms (without a sample's shape). Half the change in each element's spin–orbit energy is Y −0.013, Co +0.059, Al +0.001. That splits what two elements cause together equally between them, and would add up to the first part if second order were exact.", "Orbital moments are means over a site's atoms, projected on orthogonalised (Löwdin) atomic orbitals, in second variation, and positive where parallel to the atom's spin.", "The dipolar part is summed over the spin density of the run without spin–orbit coupling. It leaves out each atom's field on itself, taking an atom to be all the points that lie nearest to it. With touching spheres as the atoms, it would be +0.003 meV per magnetic atom, in place of +0.004.", "In its projected form, r²SCAN sees the spin density only along the direction that is being tested, so a tilt of the spins away from that direction has no exchange field. Symmetry lets the spins cant when they lie along some of these directions. The projected form leaves out the energy of that canting, which can exceed the whole anisotropy, and reverse its sign.", "The finest k-mesh has 1,440 points. The directions' energies are summed on it by tetrahedra, which have no smearing but converge more slowly with the k-mesh. The density, the spin and orbital moments and the elements' shares have a Gaussian smearing of 0.1 eV. The PAW data and the cutoff, of 561 eV, are the defaults of the DFT code."]}, "run_times": {"this_property": ["r²SCAN single point (14 atoms, 180 k-points, spin-polarised): 79 s on 8 vCPUs (Intel Xeon).", "NumPy and SciPy, dipolar sum over the spin density: 10 s on 8 vCPUs (Intel Xeon).", "r²SCAN single point with force-theorem magnetic anisotropy, continued from the converged state (14 atoms, 180 k-points, 1,440-point k-mesh for the non-self-consistent bands, spin-polarised): 6.4 min on 8 vCPUs (Intel Xeon).", "Together these used 63 vCPU-minutes."]}}